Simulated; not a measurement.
{"formula": "ScInMo2O8", "space_group": "P-3m1", "property": "effective masses", "method": {"name": "r²SCAN+U without spin–orbit coupling or phonons, as the bare bands' conductivity masses, averaged over each edge's carriers at 300 K", "program": "The DFT code and BoltzTraP2 26.3.1", "known_error": "We have no test on the edges of a gap that may lie between d levels, whose masses depend strongly on the functional and the U."}, "notes": ["A carrier's mass is the harmonic mean over directions.", "The distance to the next band is the least at one k-point, among the states within 0.1 eV of the edge.", "Spin–orbit coupling on its heavy atoms can change the masses markedly.", "The remaining notes are on the crystal's structure and ground state.", "In our tests on oxides, the gap in r²SCAN with a U missed measured ones by 0.5 eV on average, and was about as often too wide as too narrow."], "values": {"electron_mass_mₑ": 1.5, "electron_masses_by_direction_mₑ": {"in the ab plane": 1.0, "along c": 22}, "electron_density_of_states_mass_mₑ": 4.0, "effective_density_of_conduction_states_at_300_K_per_cm3": 2e+20, "conduction_bottom_at": "Γ", "distance_to_the_next_conduction_band_eV": 0.0, "hole_mass_mₑ": 3.0, "hole_masses_by_direction_mₑ": {"in the ab plane": 13, "along c": 1.2}, "hole_density_of_states_mass_mₑ": 3.7, "effective_density_of_valence_states_at_300_K_per_cm3": 1.8e+20, "valence_top_at": "A", "distance_to_the_next_valence_band_eV": 1.06}, "structure": {"cell": {"a": 5.82, "c": 7.285}, "sites": [["Sc", "1a", 0, 0, 0], ["In", "1b", 0, 0, 0.5], ["Mo", "2d", "1/3", "2/3", 0.2497], ["O", "2d", "1/3", "2/3", 0.4859], ["O", "6i", 0.1655, 0.8345, 0.1725]], "relaxed_in": "r²SCAN+U (U = 2.7 eV on Mo)", "starting_structure": "a calculated one from the Open Quantum Materials Database"}, "ground_state": {"method": "r²SCAN+U", "program": "dft", "energy_above_hull_meV_per_atom": 150, "magnetic_order": "none"}, "notes_on_the_results": {"notes": ["Two bands meet at the conduction bottom, to within 5 meV."]}, "run_times": {"this_property": ["r²SCAN+U single point with band energies, 2 runs (12 atoms, 240 k-points): 11 s (bands at 1 k-point) and 15 s (bands at 38 k-points) on 4 vCPUs (AMD EPYC).", "r²SCAN+U single point with band energies, 4 runs (12 atoms, 240 k-points): from 13 s (bands at 222 k-points) to 18 s (bands at 320 k-points) on 16 vCPUs (AMD EPYC), summing to 60 s.", "BoltzTraP2, band interpolation and Boltzmann transport (12 atoms, 3 bands, 431 irreducible k-points): 4 s on 4 vCPUs (AMD EPYC).", "Together these used 18 vCPU-minutes."]}}